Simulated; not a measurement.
{"formula": "Y2Ru", "space_group": "I4/mmm", "property": "plasma frequency and Fermi velocity", "method": {"name": "r²SCAN+rVV10", "program": "The DFT code and BoltzTraP2 26.3.1", "known_error": "In our tests on 28 metals, its plasma frequencies missed the measured ones by 13% in the median and were mostly too high, most of all in the magnets Fe and FeSn, at 1.7 and 2.6 times the measured."}, "notes": ["BoltzTraP2 interpolated the bands from 4350 irreducible k-points. The sums over the Fermi surface are at 300 K, without spin–orbit coupling. The plasma frequency is Drude's, unscreened. All electrons are taken to have one mean free path λ, which isn't calculated. Correlations that make electrons heavier are left out."], "structure": {"cell": {"a": 3.394, "c": 12.976}, "sites": [["Y", "4e", 0, 0, 0.3737], ["Ru", "2a", 0, 0, 0]], "relaxed_in": "r²SCAN+rVV10", "starting_structure": "a calculated one from the Alexandria database"}, "values": {"plasma_frequency_eV": 3.67, "rms_fermi_velocity_1e5_m_per_s": 5.73, "resistivity_times_mean_free_path_1e-16_ohm_m2": 21.6, "lowest_plasma_frequency_eV": 3.1, "highest_plasma_frequency_eV": 4.59, "resistivity_times_mean_free_path_along_best_axis_1e-16_ohm_m2": 14.9, "resistivity_times_mean_free_path_along_worst_axis_1e-16_ohm_m2": 27.8}, "ground_state": {"method": "r²SCAN+rVV10", "program": "dft", "energy_above_hull_meV_per_atom": 1, "magnetic_order": "none"}, "notes_on_the_results": {"notes": ["The plasma frequency is 3.10 eV in the ab plane and 4.59 along c, with a root mean square of 3.67. On their own k-mesh, these sums have 0.39 states per eV and atom at the Fermi level.", "The resistivity times λ is 27.8 × 10⁻¹⁶ Ω m² in the ab plane and 14.9 along c, with a harmonic mean of 21.6."]}, "run_times": {"this_property": ["r²SCAN+rVV10 single point with band energies, 7 runs (3 atoms, 576 k-points): from 10 s (bands at 108 k-points) to 16 s (bands at 320 k-points) on 4 vCPUs (Intel Xeon), summing to 90 s.", "r²SCAN+rVV10 single point with band energies, 3 runs (3 atoms, 576 k-points): from 5 s (bands at 1,624 k-points) to 13 s (bands at 2,175 k-points) on 16 vCPUs, summing to 29 s.", "BoltzTraP2, band interpolation and Boltzmann transport, 4 runs (3 atoms, 4 bands): from 5 s (108 irreducible k-points) to 16 s (1,624 irreducible k-points) on 4 vCPUs (AMD EPYC), summing to 33 s.", "BoltzTraP2, band interpolation and Boltzmann transport (3 atoms, 4 bands, 4,350 irreducible k-points): 73 s on 32 vCPUs (AMD EPYC).", "Together these used 55 vCPU-minutes."]}}